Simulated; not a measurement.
{"material": "amorphous SiO₂/largely crystalline HfO₂ with an oxide layer of 75% Sm and 25% Zr", "family": "dipole layers between amorphous silica and largely crystalline hafnia", "design": {"dopant": "Zr", "codopant": "Sm", "share": 75}, "added_cations_1e14_per_cm2": {"Sm": 5.44, "Zr": 1.81}, "method": "Learned potentials made this structure. NEP89 quenched the two films, and PET-MAD relaxed them, and then, with every mass set to 25 u, melted the middle of the stack at 5000 K, held it at 3200 K for 4.5 ps, cooled it to 1400 K in 9 ps and then to 100 K, and relaxed it. r²SCAN in our DFT code at 500 eV (PAW, Γ point, dipole correction) then relaxed it for up to 12 steps, towards 0.12 eV/Å. Atoms tagged 0 stayed where the potentials put them, and those tagged 2 moved as one body. The undoped stacks' and crystalline oxides' values were calculated beforehand in our DFT code, with the same PAW files. A threshold shift is the vacuum step of a blank, which is the same stack with a layer of HfO₂, less this stack's. The learned potential is poor for open 4f shells, so it melted Y in place of Sm, and only the DFT relaxation tells the two apart. There Sm is trivalent, with its 4f electrons held in the core, so their levels are left out of the gap.", "check_against_measurements": "This method missed its check: for six elements, differences between mean shifts were 0.32 V off, where 0.25 was allowed and predicting no change gives 0.44. That supports a large change's direction, and not its size. The other quantities are unchecked. No measured shift was compared for Sm. No measured shift was compared for Zr.", "limits": "There is no silicon channel, gate metal or fixed charge, and the layer was put at the interface by hand. The potentials have no explicit long-range electrostatics. PET-MAD's energies favour large dipoles more than r²SCAN's do, so it probably exaggerates differences between layers. The slab's free faces can set its gap. The melt's height is fixed by an assumed volume for each oxide, which the added thickness mostly repeats.", "note": "This is one small glass. Its step scatters from glass to glass by 0.6 to 1.2 V, depending on the layer, so only the mean of many is a prediction. A state's shares are as our DFT code divides it among the atoms, and another division would give other shares.", "caution": "Some of these results are doubtful; see the notes after them.", "zero_of_the_shifts": "The blank only adds HfO₂ to HfO₂, which should shift nothing, yet its vacuum step lies 0.26 ± 0.05 V from that of the stack with no layer, for an unknown cause. So the zero of these shifts is unsure by about that much, and those from the blank were mostly more negative than the measured ones.", "threshold_shift_of_all_cells_V": {"mean": -0.406, "standard_error": 0.067, "cells": 128, "mean_from_the_stack_with_no_layer": -0.142}, "r2SCAN": {"vacuum_step_hafnia_less_silica_eV": -1.371, "slab_gap_eV": 4.169, "highest_filled_state_shares": {"Si": 0.0, "O": 0.95, "Hf": 0.04, "Zr": 0.01, "Sm": 0.0}, "lowest_empty_state_shares": {"Si": 0.0, "O": 0.42, "Hf": 0.58, "Zr": 0.0, "Sm": 0.0}, "threshold_shift_V": 0.104, "largest_force_left_eV_per_angstrom": 0.103, "dopants": {"Sm": {"effective_coordination_number": 5.46, "oxygen_bond_angstrom": 2.332, "share_of_its_oxygens_on_Si": 0.38, "share_of_its_oxygens_on_Hf": 0.62}, "Zr": {"effective_coordination_number": 4.87, "oxygen_bond_angstrom": 2.072, "share_of_its_oxygens_on_Si": 0.0, "share_of_its_oxygens_on_Hf": 0.8}}, "Si_O_Si_bridges": 43, "oxygens_on_one_Si": 10, "O_O_bonds": 0}, "structure_from_the_learned_potentials": {"cell_angstrom": [10.5, 10.5, 29.0], "elements": "Si O Si O O O O O O Si O O Si O O O Si O O O Si O O O Si O O O O O Si O Si Si Si Si Si Si O O O O O Si Si O O O Si O O Si O Si Si O O Si O Si O O O O Si O O O O O Si O O O O Hf O O O O Hf O O Hf O Hf Hf O O O O O Hf O Hf O Hf O Hf Hf Hf O Hf O Hf O Hf O Hf O O Hf O O Hf O Hf O O O O O O Hf Hf Hf Hf O O O O Hf O O O O O O O O O Hf O O O Zr O Sm O O Sm O Sm O Zr Sm O Sm Sm O O O O O O", "tags": "110101100111101110000000111110101111000111001001001010011001101110010001122221121222121211112112111212122211222112112211121112211222222211112212111111111111111111111", "positions_angstrom": [[2.106, 0.964, 13.24], [8.884, 2.381, 12.528], [9.562, 9.841, 6.383], [6.974, 6.161, 9.733], [8.583, 8.67, 5.775], [0.117, 4.124, 11.55], [1.439, 1.891, 12.083], [3.155, 3.699, 7.938], [9.185, 4.072, 5.678], [3.709, 5.368, 11.36], [1.541, 9.717, 9.94], [8.513, 7.821, 12.886], [7.336, 7.726, 9.592], [2.905, 9.26, 7.671], [3.696, 8.242, 10.15], [6.049, 3.625, 9.768], [3.001, 9.453, 9.262], [1.441, 1.63, 7.374], [7.373, 2.01, 5.858], [2.531, 6.176, 7.388], [7.741, 3.559, 6.309], [5.068, 5.57, 7.668], [2.299, 7.861, 5.448], [6.284, 1.317, 8.129], [1.109, 9.309, 11.449], [1.392, 2.899, 9.676], [8.815, 7.938, 10.206], [5.347, 5.284, 11.55], [7.604, 0.162, 12.82], [8.574, 0.166, 7.4], [4.854, 9.309, 10.717], [7.752, 3.458, 7.965], [4.188, 6.289, 13.99], [6.954, 2.469, 9.075], [6.589, 4.886, 10.606], [7.501, 1.607, 12.074], [7.122, 0.737, 6.873], [2.515, 6.272, 5.771], [0.587, 4.054, 7.394], [0.595, 7.732, 11.576], [6.206, 2.403, 12.652], [3.456, 5.617, 9.785], [2.121, 0.061, 5.47], [1.067, 1.28, 5.805], [9.236, 3.949, 12.363], [4.037, 5.784, 5.294], [10.129, 0.573, 5.471], [10.035, 9.793, 11.808], [3.575, 5.255, 8.222], [0.416, 9.106, 6.895], [7.88, 4.653, 11.621], [7.108, 8.424, 6.474], [3.472, 1.62, 13.788], [5.492, 5.781, 6.108], [1.964, 9.177, 6.345], [4.192, 10.497, 9.728], [4.86, 9.68, 12.243], [1.657, 3.068, 8.11], [7.347, 8.009, 8.034], [1.461, 3.255, 11.246], [6.312, 8.728, 10.31], [6.373, 9.893, 6.315], [3.369, 6.417, 12.555], [2.828, 4.034, 11.657], [9.474, 8.166, 11.656], [0.985, 2.749, 5.096], [1.237, 5.369, 5.222], [7.564, 1.695, 10.395], [6.233, 7.219, 5.842], [6.572, 4.59, 5.782], [0.334, 4.105, 5.793], [9.27, 4.761, 13.738], [3.098, 6.436, 15.199], [2.232, 8.207, 22.084], [0.469, 3.274, 23.899], [3.98, 7.093, 22.37], [5.726, 5.687, 21.885], [0.42, 1.788, 20.246], [3.959, 1.814, 20.281], [7.485, 0.467, 23.836], [5.767, 2.433, 19.549], [3.976, 3.278, 23.897], [0.475, 0.465, 23.841], [3.974, 1.842, 22.372], [8.97, 0.58, 18.622], [0.48, 7.09, 22.377], [9.212, 6.146, 19.561], [7.472, 3.276, 23.895], [0.995, 0.75, 14.413], [1.148, 3.368, 15.672], [0.871, 9.597, 19.844], [9.763, 2.872, 17.365], [9.223, 4.426, 23.472], [7.064, 2.72, 17.908], [5.594, 6.303, 19.434], [2.219, 0.43, 21.887], [9.294, 9.642, 19.88], [2.532, 5.901, 18.711], [9.306, 2.533, 19.236], [2.222, 4.425, 23.472], [2.176, 0.883, 19.525], [5.724, 2.958, 22.077], [1.506, 7.483, 15.946], [3.973, 5.717, 23.838], [0.47, 1.84, 22.37], [3.987, 8.526, 23.899], [5.137, 2.656, 14.339], [8.072, 6.406, 15.595], [5.726, 4.427, 23.466], [7.48, 8.526, 23.896], [5.731, 8.21, 22.075], [5.574, 9.6, 19.937], [7.401, 6.569, 20.287], [9.224, 5.686, 21.891], [2.23, 8.081, 19.424], [3.476, 9.726, 19.671], [9.234, 9.678, 23.468], [9.234, 8.208, 22.083], [4.544, 3.442, 16.322], [5.832, 6.213, 17.35], [7.571, 2.286, 20.347], [0.485, 8.523, 23.904], [2.28, 3.246, 18.807], [1.738, 4.689, 19.978], [0.512, 1.596, 16.248], [7.476, 1.842, 22.366], [5.733, 9.675, 23.467], [0.681, 5.884, 16.648], [4.054, 7.253, 20.285], [5.728, 0.433, 21.885], [7.472, 5.719, 23.844], [7.48, 7.093, 22.371], [3.977, 0.467, 23.84], [2.222, 2.954, 22.087], [9.229, 0.433, 21.88], [2.217, 5.682, 21.889], [9.205, 0.838, 15.71], [9.029, 8.009, 18.568], [0.576, 6.888, 20.239], [10.272, 4.377, 19.694], [0.474, 5.715, 23.849], [2.232, 9.676, 23.472], [1.675, 0.845, 17.633], [9.223, 2.96, 22.078], [2.114, 9.951, 12.541], [6.277, 4.282, 16.918], [6.033, 8.212, 18.62], [9.572, 4.648, 15.965], [8.344, 5.368, 17.952], [0.193, 8.476, 15.008], [9.52, 9.968, 14.087], [4.927, 4.835, 14.064], [7.347, 0.744, 16.841], [2.131, 8.392, 17.53], [7.512, 7.54, 17.1], [7.176, 5.788, 13.762], [5.855, 0.58, 18.682], [6.026, 9.599, 13.964], [2.599, 4.409, 16.882], [7.323, 9.15, 15.933], [5.441, 7.345, 14.082], [7.077, 3.832, 15.184], [7.469, 9.444, 20.53], [5.324, 4.335, 19.096], [5.887, 1.001, 15.186]]}, "structure_after_r2SCAN": {"cell_angstrom": [10.5, 10.5, 29.0], "elements": "Si O Si O O O O O O Si O O Si O O O Si O O O Si O O O Si O O O O O Si O Si Si Si Si Si Si O O O O O Si Si O O O Si O O Si O Si Si O O Si O Si O O O O Si O O O O O Si O O O O Hf O O O O Hf O O Hf O Hf Hf O O O O O Hf O Hf O Hf O Hf Hf Hf O Hf O Hf O Hf O Hf O O Hf O O Hf O Hf O O O O O O Hf Hf Hf Hf O O O O Hf O O O O O O O O O Hf O O O Zr O Sm O O Sm O Sm O Zr Sm O Sm Sm O O O O O O", "tags": "110101100111101110000000111110101111000111001001001010011001101110010001122221121222121211112112111212122211222112112211121112211222222211112212111111111111111111111", "positions_angstrom": [[1.988, 1.113, 13.275], [8.753, 2.505, 12.566], [9.562, 9.841, 6.383], [6.734, 6.31, 9.814], [8.583, 8.67, 5.775], [-0.017, 4.203, 11.49], [1.286, 1.999, 12.11], [3.155, 3.699, 7.938], [9.185, 4.072, 5.678], [3.601, 5.434, 11.36], [1.579, 9.752, 9.966], [8.43, 7.912, 12.814], [7.302, 7.799, 9.599], [2.905, 9.26, 7.671], [3.807, 8.313, 10.075], [5.947, 3.708, 9.672], [3.015, 9.496, 9.242], [1.441, 1.63, 7.374], [7.373, 2.01, 5.858], [2.531, 6.176, 7.388], [7.741, 3.559, 6.309], [5.068, 5.57, 7.668], [2.299, 7.861, 5.448], [6.284, 1.317, 8.129], [1.046, 9.408, 11.453], [1.356, 2.937, 9.676], [8.811, 7.869, 10.173], [5.23, 5.254, 11.597], [7.407, 0.326, 12.82], [8.574, 0.166, 7.4], [4.899, 9.463, 10.609], [7.752, 3.458, 7.965], [3.95, 6.523, 13.952], [6.888, 2.523, 9.056], [6.45, 4.941, 10.578], [7.343, 1.776, 12.094], [7.122, 0.737, 6.873], [2.515, 6.272, 5.771], [0.587, 4.054, 7.394], [0.558, 7.83, 11.628], [6.075, 2.611, 12.663], [3.423, 5.647, 9.771], [2.121, 0.061, 5.47], [1.067, 1.28, 5.805], [9.109, 4.069, 12.327], [4.037, 5.784, 5.294], [10.129, 0.573, 5.471], [9.94, 9.876, 11.661], [3.575, 5.255, 8.222], [0.416, 9.106, 6.895], [7.787, 4.713, 11.511], [7.108, 8.424, 6.474], [3.378, 1.751, 13.761], [5.492, 5.781, 6.108], [1.964, 9.177, 6.345], [4.186, 10.595, 9.599], [4.745, 9.913, 12.098], [1.657, 3.068, 8.11], [7.347, 8.009, 8.034], [1.341, 3.339, 11.236], [6.4, 8.94, 10.287], [6.373, 9.893, 6.315], [3.23, 6.559, 12.463], [2.683, 4.134, 11.681], [9.433, 8.228, 11.613], [0.985, 2.749, 5.096], [1.237, 5.369, 5.222], [7.452, 1.821, 10.425], [6.233, 7.219, 5.842], [6.572, 4.59, 5.782], [0.334, 4.105, 5.793], [9.116, 4.935, 13.67], [2.853, 6.765, 15.125], [1.834, 8.512, 22.114], [0.071, 3.579, 23.93], [3.583, 7.399, 22.401], [5.328, 5.992, 21.916], [0.036, 2.104, 20.284], [3.613, 2.112, 20.316], [7.087, 0.772, 23.866], [5.402, 2.771, 19.547], [3.579, 3.583, 23.928], [0.077, 0.77, 23.872], [3.577, 2.148, 22.403], [8.623, 0.87, 18.713], [0.083, 7.396, 22.408], [8.822, 6.447, 19.614], [7.075, 3.582, 23.926], [0.919, 0.941, 14.488], [0.966, 3.598, 15.724], [0.493, 9.884, 19.888], [9.482, 3.048, 17.372], [8.825, 4.732, 23.503], [6.858, 3.111, 18.011], [5.184, 6.615, 19.441], [1.821, 0.735, 21.918], [8.918, 9.93, 19.951], [2.203, 6.183, 18.835], [8.911, 2.844, 19.242], [1.825, 4.731, 23.503], [1.812, 1.19, 19.598], [5.327, 3.263, 22.108], [1.286, 7.742, 15.971], [3.575, 6.023, 23.869], [0.073, 2.145, 22.401], [3.589, 8.831, 23.93], [4.992, 2.932, 14.361], [7.637, 6.556, 15.659], [5.328, 4.733, 23.497], [7.082, 8.832, 23.927], [5.333, 8.515, 22.106], [5.208, 9.951, 19.929], [6.991, 6.837, 20.302], [8.826, 5.992, 21.922], [1.862, 8.381, 19.472], [3.106, 10.024, 19.728], [8.836, 9.984, 23.499], [8.836, 8.513, 22.114], [4.427, 3.658, 16.358], [5.444, 6.511, 17.349], [7.176, 2.578, 20.391], [0.088, 8.828, 23.935], [1.934, 3.52, 18.902], [1.341, 4.966, 20.04], [0.33, 1.827, 16.276], [7.078, 2.148, 22.397], [5.336, 9.981, 23.498], [0.504, 6.143, 16.691], [3.678, 7.57, 20.329], [5.33, 0.739, 21.916], [7.074, 6.024, 23.875], [7.083, 7.398, 22.402], [3.58, 0.772, 23.871], [1.824, 3.26, 22.118], [8.831, 0.738, 21.911], [1.819, 5.987, 21.92], [9.069, 1.05, 15.69], [8.641, 8.3, 18.63], [0.182, 7.184, 20.277], [9.884, 4.674, 19.687], [0.077, 6.02, 23.88], [1.834, 9.981, 23.503], [1.442, 1.089, 17.691], [8.825, 3.266, 22.109], [1.959, 10.076, 12.612], [6.122, 4.639, 16.894], [5.651, 8.517, 18.635], [9.378, 4.871, 15.958], [7.998, 5.662, 17.99], [-0.101, 8.583, 15.019], [9.369, 10.186, 14.006], [4.654, 5.065, 14.119], [7.158, 1.113, 16.833], [1.836, 8.669, 17.574], [7.14, 7.819, 17.146], [6.992, 6.041, 13.638], [5.516, 0.929, 18.682], [5.677, 9.881, 14.005], [2.466, 4.673, 16.978], [7.052, 9.398, 15.981], [5.193, 7.576, 14.012], [6.852, 3.969, 15.166], [7.075, 9.722, 20.579], [4.936, 4.65, 19.045], [5.635, 1.279, 15.218]]}, "notes_on_the_results": {"known_limit": "Where our DFT code holds a lanthanide's 4f shell in the core, it uses pslibrary's PAW files with an added f projector. That projector was set by agreement with VASP, so a repeat in VASP isn't wholly independent. "}, "run_times": ["melt and quench of 2 cells with the learned potential PET-MAD, 64 runs (165 atoms): 2,221 to 6,675 s each on 4 vCPUs (AMD EPYC, Intel Xeon).", "r²SCAN relaxation in our DFT code, 128 runs (165 atoms): 161 to 1,222 s each on 16 vCPUs (AMD EPYC, Intel Xeon).", "HSE06 single point in our DFT code, 4 runs (165 atoms): 526 to 1,057 s each on 16 vCPUs (AMD EPYC, Intel Xeon)."]}